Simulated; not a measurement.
{"formula": "Ti6CoIr5", "space_group": "Cmmm", "property": "Bader charges", "method": {"name": "r²SCAN, with Bader's analysis of the density", "program": "our DFT code", "known_error": "In our tests on over 100 crystals, our DFT code's and VASP's mean charges of an element differed by 0.01 e in the median, and by about 0.3 e at most, in perchlorates, where our DFT code's match a calculation with all the electrons."}, "notes": ["Sites are numbered by element in the order of the structure's list, and are given only where an element's atoms differ by 0.05 e or more.", "A Bader charge is not an oxidation state: in a salt it's usually smaller, and in an alloy it also counts how the atoms share the space.", "Our own script averages the atoms' charges, and gives any maximum of the density on a bond between two like atoms of a non-metal or metalloid to those atoms.", "Electrons between the atoms, as in an electride, count as an atom's unless the density has a maximum there.", "The values leave out spin–orbit coupling.", "The remaining notes are on the crystal's structure and ground state.", "r²SCAN puts the magnetic metals Cr, Fe and Co too low in energy beside many of their compounds, so one that has been made can seem unstable, most of all where that element is among its competing phases.", "r²SCAN can give a metal moments that are too large, or that the real one lacks, and can choose the wrong order."], "structure": {"cell": {"a": 4.193, "b": 12.583, "c": 6.669}, "sites": [["Ti", "4k", 0, 0, 0.2424], ["Ti", "8n", 0, 0.3345, 0.2473], ["Co", "2b", 0.5, 0, 0], ["Ir", "2c", 0.5, 0, 0.5], ["Ir", "4i", 0, 0.1652, 0], ["Ir", "4j", 0, 0.1676, 0.5]], "relaxed_in": "r²SCAN", "starting_structure": "a calculated one from the Alexandria database"}, "values": {"mean_charges_e": {"Ti": 1.51, "Co": -0.57, "Ir": -1.69}, "charges_of_unlike_sites_e": {"Ir1": -1.74, "Ir2": -1.87, "Ir3": -1.49}, "mean_basin_volumes_Å3": {"Ti": 9.1, "Co": 14.4, "Ir": 21.4}}, "ground_state": {"method": "r²SCAN", "program": "our DFT code", "energy_above_hull_meV_per_atom": 29, "magnetic_order": "antiferromagnetic"}, "run_times": {"this_property": ["Our DFT code, r²SCAN single point with Bader charges (24 atoms, 288 k-points, spin-polarised): 92 s on 16 vCPUs (AMD EPYC)."]}}